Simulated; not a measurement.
{"formula": "Mg2RuH4", "space_group": "Cmcm", "property": "Mössbauer parameters", "of": {"nucleus": "99Ru"}, "method": {"name": "r²SCAN", "program": "dft", "known_error": "In our tests its isomer shifts missed 11 measured ones by 0.06 mm/s on average, of a range of 1.9."}, "notes": ["The parameters are for atoms at rest. Velocities are for the γ ray of 89.4 keV. The coupling is eQVzz, for the excited level's tabulated quadrupole moment Q of +231 mb (Stone, IAEA, INDC(NDS)-0833, 2021).", "The isomer shift is against Ru metal, from the density at the nucleus by a straight line that is fitted to the measured shifts of 11 sites. Four of those are complex ions, which we calculated in salts of our own choice. We haven't compared this nucleus's calculated couplings with measured ones.", "Where the asymmetry is near 1, the signs and Vzz's axis say little.", "The remaining notes are on the crystal's structure and ground state.", "The gap in r²SCAN is typically 20 to 30% too narrow, by our tests."], "values": {"sites": {"Ru": {"isomer_shift_mm_per_s": -0.3, "quadrupole_coupling_mm_per_s": -0.24, "Vzz_1e21_V_per_m2": -3.09, "asymmetry": 0.82, "Vzz_axis": "along a (towards a neighbouring H)"}}}, "structure": {"cell": {"a": 6.973, "b": 8.359, "c": 4.79}, "sites": [["Mg", "8g", 0.2095, 0.1413, 0.25], ["Ru", "4c", 0, 0.8677, 0.25], ["H", "8f", 0, 0.2785, 0.5155], ["H", "8g", 0.2405, 0.8875, 0.25]], "relaxed_in": "r²SCAN", "starting_structure": "a measured one, of the deuterated compound, from the Crystallography Open Database"}, "ground_state": {"method": "r²SCAN", "program": "dft", "energy_above_hull_meV_per_atom": 0, "magnetic_order": "none"}, "notes_on_the_results": {"notes": ["By Löwdin's projections, Ru's d orbitals hold 7.95 electrons, and dxy + dx²−y² − (dxz + dyz)/2 − dz² is +0.09, with z along the axis of Vzz. These counts move charge from anions to cations, so they compare only between sites with like neighbours, and to about 0.03 electron. A positive imbalance makes Vzz more positive, but uneven p orbitals, which aren't counted, often outweigh it."]}, "run_times": {"this_property": ["r²SCAN single point with electric field gradients (14 atoms, 288 k-points): 11 s on 4 vCPUs (AMD EPYC).", "r²SCAN single point (14 atoms, 288 k-points): 12 s on 4 vCPUs (AMD EPYC).", "Together these used 92 vCPU-seconds."]}}